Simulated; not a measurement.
{"formula": "BiB3O6", "space_group": "C2", "property": "relaxed structure and ground state", "method": {"name": "BLYP", "program": "dft", "in_general": "The crystal is relaxed with density functional theory in a plane-wave PAW code, using BLYP, a GGA functional, with spin. DFT starts from a learned potential's guess (PET-MAD or PET-OMat) where that lies near the starting structure, and from the starting structure too where the guess goes far. A few collinear magnetic orders are tried wherever a moment survives, and the relaxation keeps the starting symmetry unless such an order lowers it. All this is at 0 K, for perfectly ordered crystals, without zero-point energy, spin–orbit coupling, a Hubbard U or long-range dispersion forces.", "caveats": ["Spin–orbit coupling, which is left out, may narrow this gap. In our tests on 266 insulators with bismuth, pooled over methods from PBE and r²SCAN to hybrids and G₀W₀, it took 0.45 eV off the gap in the median, and up to 1.7."]}, "structure": {"cell": {"a": 6.872, "b": 5.731, "c": 6.802, "beta": 104.26}, "sites": [["Bi", "2a", 0, 0, 0], ["B", "2b", 0, 0.7883, 0.5], ["B", "4c", 0.2523, 0.6127, 0.3071], ["O", "4c", 0.0947, 0.9433, 0.6782], ["O", "4c", 0.1559, 0.6398, 0.4554], ["O", "4c", 0.2186, 0.731, 0.124]], "relaxed_in": "BLYP", "starting_structure": "a measured one from the Crystallography Open Database", "before_relaxation": {"space_group": "C2", "cell": {"a": 7.116, "b": 4.993, "c": 6.508, "beta": 105.62}, "sites": [["Bi", "2a", 0, 0, 0], ["B", "2b", 0, 0.709, 0.5], ["B", "4c", 0.248, 0.556, 0.306], ["O", "4c", 0.092, 0.885, 0.684], ["O", "4c", 0.146, 0.541, 0.451], ["O", "4c", 0.208, 0.706, 0.124]]}}, "values": {"volume_Å3_per_atom": 12.98, "density_g_per_cm3": 4.32, "formation_energy_eV_per_atom": -2.237, "band_gap_eV": 3.92, "least_direct_gap_eV": 4.12, "magnetic_order": "none"}, "measured": ["Measured at an unlisted temperature: a = 7.116 Å, b = 4.993 Å, c = 6.508 Å and β = 105.62° (Acta Crystallographica C 40, 343, 1984; COD 2018871). The relaxed volume is 16.6% larger. In the measured cell, the relaxed fractional coordinates put every atom within 0.28 Å of its measured place."], "notes_on_the_results": {"notes": ["Relaxed BiB₃O₆: space group C2, 10 atoms in the primitive cell, 12.98 Å³ per atom, 4.32 g/cm³", "Neighbours: Bi has 6 O (2 at 2.17, 2 at 2.45 and 2 at 2.65 Å, the nearest two 90° apart). B1 has 4 O (2 at 1.46 and 2 at 1.51 Å). B2 has 3 O (1 at 1.35, 1 at 1.39 and 1 at 1.42 Å). O1 has 2 B at 1.42 and 1.51 Å (129° apart) and 1 Bi at 2.45 Å. O2 has 2 B at 1.35 and 1.46 Å (138° apart). O3 has 1 B at 1.39 Å and 2 Bi at 2.17 and 2.65 Å.", "Formation energy: −2.237 eV per atom, from rhombohedral Bi (space group R-3m), α-rhombohedral B (space group R-3m) and O₂ molecules.", "Magnetism: no moments survive from a start with parallel spins.", "Band gap (BLYP): 3.92 eV, indirect, from a point near k = (0.96, 0, −0.27) to the zone-boundary point k = (0, 0, 0.5). The least direct gap is 4.12 eV, at a point near k = (0.97, 0, −0.11). Spin–orbit coupling, which is left out, may narrow this gap. In our tests on 266 insulators with bismuth, pooled over methods from PBE and r²SCAN to hybrids and G₀W₀, it took 0.45 eV off the gap in the median, and up to 1.7. Here k is in the reciprocal axes of the conventional cell."]}, "run_times": {"this_calculation": ["BLYP single point, 2 runs (10 atoms): 9 s (324 k-points) and 11 s (96 k-points, spin-polarised) on 4 vCPUs (AMD EPYC).", "BLYP relaxation, 2 runs (10 atoms): 6 s (75 k-points, 2 steps) and 63 s (96 k-points, 17 steps) on 4 vCPUs (AMD EPYC).", "BLYP single point with band energies, 3 runs (10 atoms, 75 k-points): from 3 s (bands at 10 k-points) to 10 s (bands at 150 k-points) on 4 vCPUs (AMD EPYC), summing to 20 s.", "Together these used 7.3 vCPU-minutes."]}}